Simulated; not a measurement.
{"formula": "Rb4Ba2SnP4", "space_group": "Cc", "property": "spin–orbit splittings at the band edges", "method": {"name": "r²SCAN with spin–orbit coupling", "program": "dft", "known_error": "In our tests on 11 semiconductors with no atom heavier than tellurium, r²SCAN's split-off energies were typically 5% under the measured ones (in Carrier and Wei, arXiv:cond-mat/0403409), while its gaps are usually too narrow, and its spin splittings have had only one test against measurement (Sakano et al., arXiv:1205.3005)."}, "notes": ["The bands, and so the gap, were made self-consistent with spin–orbit coupling, with no atom moved."], "caution": "The crystal's structure or ground state is in some doubt; see the notes after the results.", "values": {"r²SCAN_gap_without_the_coupling_eV": 0.99, "r²SCAN_gap_with_the_coupling_eV": 0.99, "valence_top_at": "Γ", "conduction_bottom_at": "Γ", "valence_spin_splitting_meV": 0, "valence_spin_splitting_coefficient_α_eV_Å": "under 0.05", "conduction_spin_splitting_meV": 0, "conduction_spin_splitting_coefficient_α_eV_Å": "under 0.05"}, "structure": {"cell": {"a": 10.599, "b": 18.192, "c": 7.834, "beta": 93.37}, "sites": [["Rb", "4a", 0, 0.0703, 0], ["Rb", "4a", 0.0174, 0.2638, 0.8472], ["Rb", "4a", 0.0947, 0.4276, 0.5671], ["Rb", "4a", 0.3001, 0.3531, 0.0405], ["Ba", "4a", 0.0995, 0.2344, 0.3407], ["Ba", "4a", 0.3071, 0.0258, 0.3553], ["Sn", "4a", 0.3024, 0.1654, 0.7347], ["P", "4a", 0.1086, 0.0969, 0.602], ["P", "4a", 0.2924, 0.1565, 0.0627], ["P", "4a", 0.3084, 0.2973, 0.6318], ["P", "4a", 0.5024, 0.0974, 0.6519]], "relaxed_in": "r²SCAN+rVV10", "starting_structure": "a guess, made by putting other elements into another crystal's structure, and relaxing or resizing it with learned potentials"}, "ground_state": {"method": "r²SCAN+rVV10", "program": "dft", "energy_above_hull_meV_per_atom": 0, "magnetic_order": "none"}, "notes_on_the_results": {"notes": ["Without the coupling, neither edge is a threefold level that lies clear of the other bands, so no split-off energy is given.", "Spins at the valence edge: the band's two branches lie within 1 meV of each other. Near Γ they have no splitting that is linear in k, or one with a coefficient under 0.05 eV Å. The fit gives about 0.041, which is too small to be resolved here.", "Spins at the conduction edge: the band's two branches lie within 1 meV of each other. Near Γ they have no splitting that is linear in k, or one with a coefficient under 0.05 eV Å. The fit gives about 0.019, which is too small to be resolved here.", "The remaining notes are on the crystal's structure and ground state.", "At its size, the gap in r²SCAN+rVV10 is typically 20 to 40% too narrow, by our tests, and can be under half the real one."]}, "run_times": {"this_property": ["r²SCAN single point (22 atoms, 12 k-points): 14 s on 4 vCPUs (AMD EPYC).", "r²SCAN single point (22 atoms, 48 k-points): 22 s on 16 vCPUs (Intel Xeon).", "r²SCAN single point with band energies, 2 runs (22 atoms, 36 k-points): 22 s (bands at 5 k-points) and 65 s (bands at 71 k-points) on 16 vCPUs (Intel Xeon).", "r²SCAN+SOC single point with band energies (22 atoms, 24 k-points, with a search for the band edges over many further k-points): 4.5 min on 16 vCPUs (Intel Xeon).", "Together these used 1.7 vCPU-hours."]}}